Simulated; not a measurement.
{"fragment": "Mo(PF3)5", "formula": "MoP5F15", "face": "hexagonal MoSi₂(10-11)", "about": "Part of a network of reactions for the thermal atomic layer deposition of MoSi2 on itself. The slab was cut from the crystal at rev-vdW-DF2's lattice (a = 4.612, c = 6.600 Å), and is 6.8 Å thick, with its lowest 45% of atoms held and Si outermost. In rev-vdW-DF2 it had the lowest surface energy, by only 0.7%, of 24 endings of 6 low-index faces that aren't polar, each in its smallest cell, at chemical potentials midway between those of the film's equilibria with its two neighbouring solids. In rev-vdW-DF2's tests of this slab with Cl, CO and an adatom, a finer k-mesh than the energies' moved an energy of adsorption by up to 0.02 eV (1.5%), a wider cell (where the site was the same) by 0.02 eV (1.3%), and more held layers by 0.03 eV (2.0%), where the percentages are of those energies' mean size. The solid MoSi2 of a cycle's reactions is the usual form, against which this one's static energy is +0.028 eV an atom in rev-vdW-DF2. The film is taken to be this form of the crystal, though it may grow in another, or be amorphous.", "method": "Plane-wave PAW DFT. rev-vdW-DF2 made the structures and vibrations, from starts that learned potentials proposed, and r²SCAN+rVV10, optB88-vdW and RPBE are single points on those structures. optB88-vdW is close kin to rev-vdW-DF2, so their agreement shows little, and RPBE has no dispersion, so it binds large fragments too weakly. A star marks what is adsorbed. Each fragment is alone in its cell on a clean face, where a film that grows is crowded and rough. Energies are electronic, with no zero-point energy unless they say so. The slab is Mo30Si70, with its lowest 45 atoms held, in a cell of 1.78 nm² by 25 Å, with a dipole correction. Its k-mesh is 2×2 shifted for structures and 2×2 shifted for energies, which are extrapolated from a Gaussian smearing of 0.2 eV. Each energy had a search for lower electronic states. rev-vdW-DF2's also tested for a magnet, and the other methods have spin only where it found one. Free molecules and solids were relaxed in rev-vdW-DF2 too, in cells and meshes of their own, and each method has one cutoff for them and the slab. Atoms count as bonded within 1.22 times the sum of their covalent radii plus 0.1 Å, and hollows of different stacking aren't told apart. Wavenumbers are with the slab held still, so by the reduced mass the stretch of a bond to one of its atoms is too low, by up to about half where that atom is much the lighter.", "search": "The learned potential PET-MAD relaxed 112 starts, which were made by docking it at random sites. It then tried 96 changes to the lowest. Another learned potential relaxed 144 more starts. DFT relaxed 4 of the proposed structures.", "known_errors": ["Against 9 binding energies of H, O and small molecules on Ru, Rh and Ir, derived from measurements, the mean absolute error was 0.33 eV (29% of the mean size) in rev-vdW-DF2, 0.49 (43%) in r²SCAN+rVV10, 0.33 (29%) in optB88-vdW and 0.29 (25%) in RPBE. In rev-vdW-DF2, all of them were too strong. RPBE's error is mostly that of NH₃ and two alkanes, which it binds too weakly or not at all. In rev-vdW-DF2, 7 differences between them of over 0.2 eV (0.61 on average) were 25% off, and 100% had the right sign. So rev-vdW-DF2 missed our pass mark (0.2 eV and 25%, with differences under 50% off and 85% right in sign). Trends between faces are barely tested. No measured case had a halogen, a precursor or a large ligand, or was on Mo or a compound.", "In all 26 whole reactions that were checked against tabulated enthalpies (of metal halides, carbonyls and RuO₄), all four methods put the way from the gaseous precursor to the film too far uphill, by a mean 1.6 to 1.9 eV a molecule (47% to 57% of the mean size). Their spread doesn't show this error, and how it's shared among the steps is unknown.", "A random 75 early fragments were searched again, about three times as hard and from another seed. In rev-vdW-DF2 that found a state over 0.1 eV lower (3% of a mean formation energy) in 6 of them, by at most 0.8 eV. The larger ones among them had had about 50 to 65 starts on PET-MAD, where later ones have 112."], "first_starts_that_became_something_else_on_PET-MAD": {"Mo(PF2)(PF3)4* + F*": 14, "Mo(PF2)2(PF3)3* + 2 F*": 12, "Mo(PF2)(PF)(PF3)3* + 3 F*": 9, "Mo(PF2)3(PF3)2* + 3 F*": 8, "others": 34}, "formation_energy_eV": {"reaction": "Mo(solid) + 15 HF(g) + 5 PH3(g) → Mo(PF3)5* + 15 H2(g)", "rev-vdW-DF2": -10.15, "r²SCAN+rVV10": -11.4, "optB88-vdW": -11.12, "RPBE": -5.65, "range": "5.75 eV, 60% of their mean size (1.25 eV without RPBE)", "signs": "agree"}, "in_rev-vdW-DF2": {"bonded": "Mo to 1 Si", "bonds_to_the_slab_Å": {"Mo1–Si(s)": [2.82]}, "own_bonds_Å": {"Mo1–P3": 2.36, "F2–P3": 1.59, "P3–F4": 1.58, "P3–F5": 1.58, "Mo1–P7": 2.34, "F6–P7": 1.57, "P7–F8": 1.58, "P7–F9": 1.58, "Mo1–P11": 2.38, "F10–P11": 1.59, "P11–F12": 1.58, "P11–F13": 1.58, "Mo1–P15": 2.39, "F14–P15": 1.59, "P15–F16": 1.58, "P15–F17": 1.58, "Mo1–P19": 2.38, "F18–P19": 1.58, "P19–F20": 1.58, "P19–F21": 1.58}, "bader_charge_e": -0.25, "bader_charges_e": {"Mo1": 0.6, "F2": -0.82, "P3": 2.22, "F4": -0.79, "F5": -0.79, "F6": -0.78, "P7": 2.27, "F8": -0.79, "F9": -0.79, "F10": -0.8, "P11": 2.22, "F12": -0.82, "F13": -0.79, "F14": -0.79, "P15": 2.22, "F16": -0.82, "F17": -0.8, "F18": -0.81, "P19": 2.22, "F20": -0.82, "F21": -0.79}, "work_function_eV": {"clean": 5.08, "with_it": 5.4}, "largest_move_of_a_slab_atom_Å": 0.12, "wavenumbers_cm-1": "16 21 27 36 44 46 49 55 56 57 70 72 81 86 89 111 113 131 165 179 180 189 191 197 201 204 205 211 219 221 301 307 313 338 340 354 357 367 371 373 388 393 396 469 470 482 484 503 772 775 782 784 789 795 799 805 810 818 821 830 837 854 875", "poses_and_their_eV_above_it_on_the_structures_mesh": [["Mo to 1 Si", 0.0], ["Mo to 2 Si", 0.1]], "structure_Å": "Mo1 0.00 0.00 2.78; F2 -3.47 0.19 2.06; P3 -2.33 -0.08 3.14; F4 -2.90 0.91 4.23; F5 -2.95 -1.42 3.71; F6 0.43 0.94 6.06; P7 0.12 -0.26 5.10; F8 1.21 -1.25 5.68; F9 -1.11 -0.84 5.89; F10 1.05 3.33 2.62; P11 -0.13 2.36 3.03; F12 -1.34 3.17 2.39; F13 -0.32 2.94 4.49; F14 2.83 0.80 4.41; P15 2.37 0.19 3.01; F16 3.33 1.11 2.15; F17 3.27 -1.11 3.06; F18 1.28 -3.23 2.44; P19 -0.01 -2.38 2.79; F20 -1.07 -3.22 1.97; F21 -0.31 -3.08 4.18; Si(s) -0.66 -0.58 0.10"}, "run_times": ["a search for a fragment's poses with the learned potential PET-MAD (121 atoms): 2,068 s on 16 vCPUs (Intel Xeon).", "relaxations with a learned potential, and not DFT (121 atoms): 81 s on one shared H100.", "rev-vdW-DF2 relaxation of a slab, 5 runs (100 to 121 atoms): 159 to 930 s each on 16 vCPUs (AMD EPYC, Intel Xeon).", "rev-vdW-DF2 single point on a slab, with a search for lower electronic states, 3 runs (100 to 121 atoms): 22 to 351 s each on 16 vCPUs (AMD EPYC, Intel Xeon).", "r²SCAN+rVV10 single point on a slab, with a search for lower electronic states, 2 runs (100 to 121 atoms): 117 to 170 s each on 16 vCPUs (AMD EPYC).", "optB88-vdW single point on a slab, with a search for lower electronic states, 2 runs (100 to 121 atoms): 34 to 66 s each on 16 vCPUs (AMD EPYC, Intel Xeon).", "RPBE single point on a slab, with a search for lower electronic states, 2 runs (100 to 121 atoms): 27 to 67 s each on 16 vCPUs (AMD EPYC, Intel Xeon).", "rev-vdW-DF2 force constants of an adsorbate by finite differences in the DFT code, 4 runs (121 atoms): 827 to 3,195 s each on 16 vCPUs (AMD EPYC, Intel Xeon)."]}